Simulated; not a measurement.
{"formula": "Y4ZnSe3", "space_group": "Pm-3m", "property": "band gap", "method": {"name": "HSE06, without phonons or spin–orbit coupling", "program": "dft", "known_error": "In our tests HSE06 closed several narrow gaps, of up to 0.3 eV, and an optical one of 0.75 eV. A zero can also be false where the real crystal has a lower symmetry."}, "notes": ["The calculation keeps the crystal's symmetry, so it could miss a gap that needs orbitals or charges to order, or atoms to pair."], "caution": "The crystal's structure or ground state is in some doubt; see the notes after the results.", "structure": {"cell": {"a": 5.79}, "sites": [["Y", "1a", 0, 0, 0], ["Y", "3c", 0, 0.5, 0.5], ["Zn", "1b", 0.5, 0.5, 0.5], ["Se", "3d", 0.5, 0, 0]], "relaxed_in": "r²SCAN", "starting_structure": "a calculated one from the Open Quantum Materials Database"}, "values": {"band_gap_eV": 0.0}, "ground_state": {"method": "r²SCAN", "program": "dft", "energy_above_hull_meV_per_atom": 26, "band_gap_eV": 0.0, "magnetic_order": "none"}, "notes_on_the_results": {"notes": ["The remaining notes are on the crystal's structure and ground state.", "Another structure of this formula, one from Alexandria in space group I4/mmm, lies 13 meV per atom below the crystal."]}, "run_times": {"this_property": ["HSE06 single point with band energies (8 atoms, 5×5×5 k-mesh, bands at 4 k-points): 25 s on 16 vCPUs (AMD EPYC)."]}}